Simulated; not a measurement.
{"material": "amorphous Si₄₄C₂₆H₂₄O₆ at 2.116 g/cm³", "nominal_atomic_percent": {"C": 26.0, "H": 24.0, "O": 6.0, "Si": 44.0}, "how_its_cells_were_made": "Learned potentials (NEPs) cooled 6 melts of about 117 atoms (starting temperature 3000 to 3800 K) at 7.3 to 120 K/ps, at the stated density. Of several coolings of each, the amorphous one of lowest energy was annealed by the learned potential PET-MAD. The amorphous ones were 6 from the NEP fitted to PBEsol. VASP, in r²SCAN+rVV10 without spin, then relaxed each glass's atoms at 0 K. Springs hindered gas molecules from forming while it was hot, and O from bonding to C or H. The density is an input. So fast a quench leaves far more dangling bonds than a real film has, and the composition may really crystallise or unmix.", "cell": "Number 4 of 6. One cell's values scatter about the glass's.", "atoms_in_the_cell": {"C": 31, "H": 28, "O": 7, "Si": 52}, "structure": {"method": "A learned potential's quench, last relaxed in r²SCAN+rVV10 by our DFT code.", "cubic_cell_side_angstrom": 11.569, "positions_angstrom": {"C": [[6.97, 2.46, 4.36], [0.88, 6.4, 11.3], [6.31, 5.57, 5.23], [10.72, 1.33, 9.94], [4.18, 5.26, 7.51], [10.42, 1.88, 4.58], [3.93, 7.95, 5.93], [6.34, 10.96, 3.15], [2.07, 7.91, 8.55], [9.73, 6.73, 1.69], [4.11, 3.9, 4.48], [3.6, 10.56, 4.26], [1.74, 9.43, 0.1], [10.74, 4.27, 11.39], [8.16, 2.97, 10.35], [3.52, 0.18, 1.67], [1.23, 9.72, 5.95], [1.66, 11.11, 8.75], [9.68, 3.96, 2.94], [5.23, 8.09, 8.4], [0.63, 10.82, 2.84], [7.32, 3.93, 7.71], [1.78, 3.41, 6.29], [1.61, 4.75, 9.17], [3.89, 10.19, 10.18], [1.83, 1.51, 3.93], [6.58, 8.73, 5.63], [11.38, 1.82, 1.38], [9.21, 4.35, 5.5], [10.44, 3.45, 8.22], [4.74, 10.92, 7.26]], "H": [[11.13, 8.84, 7.95], [0.41, 7.13, 6.47], [3.4, 7.35, 11.3], [2.42, 7.38, 1.9], [4.08, 5.43, 10.24], [8.61, 10.06, 4.36], [7.58, 11.19, 7.26], [5.19, 7.46, 3.46], [9.26, 5.89, 7.7], [11.25, 6.62, 8.82], [8.56, 8.34, 11.28], [9.29, 0.1, 0.33], [9.81, 6.77, 10.56], [9.73, 11.07, 5.83], [5.74, 5.43, 1.01], [7.4, 6.74, 9.63], [8.75, 0.22, 2.38], [3.94, 4.92, 4.08], [10.62, 6.12, 4.27], [0.74, 6.6, 2.68], [3.93, 3.19, 9.39], [3.86, 1.23, 9.01], [9.33, 8.75, 6.42], [7.21, 11.22, 0.56], [7.89, 8.07, 7.88], [4.52, 2.61, 0.53], [1.76, 5.79, 4.84], [5.97, 8.54, 11.04]], "O": [[4.37, 9.41, 1.5], [1.44, 2.15, 8.52], [6.34, 1.34, 8.66], [6.57, 10.33, 9.35], [8.23, 9.32, 1.95], [10.68, 9.07, 0.92], [10.95, 8.46, 3.82]], "Si": [[4.66, 10.58, 2.67], [8.19, 5.84, 4.92], [2.2, 1.52, 5.77], [7.95, 3.12, 0.5], [3.7, 7.21, 7.66], [6.75, 7.03, 8.33], [10.94, 6.98, 3.1], [6.31, 0.8, 4.53], [9.07, 4.42, 7.34], [1.05, 6.52, 9.39], [9.2, 8.4, 1.04], [2.78, 3.04, 3.36], [10.68, 0.53, 0.1], [7.18, 10.27, 4.69], [8.62, 5.48, 2.58], [6.57, 4.51, 1.86], [2.15, 9.51, 9.74], [6.16, 5.13, 7.08], [10.59, 6.11, 0.07], [0.96, 1.1, 9.67], [6.4, 11.39, 8.11], [4.29, 0.26, 5.59], [0.28, 10.22, 0.99], [10.69, 3.9, 4.5], [1.31, 4.37, 4.64], [3.44, 4.18, 6.21], [7.53, 2.48, 8.72], [1.02, 4.47, 11.02], [7.66, 10.87, 1.92], [2.37, 11.51, 3.16], [1.4, 2.24, 0.27], [1.04, 11.36, 6.89], [2.75, 9.06, 4.96], [10.01, 3.17, 10.07], [5.43, 9.24, 9.86], [10.14, 3.24, 1.32], [0.79, 3.56, 7.97], [5.96, 3.97, 4.14], [2.12, 7.59, 0.46], [0.76, 8.4, 7.18], [10.51, 0.72, 6.16], [0.06, 1.15, 3.19], [3.41, 10.3, 0.43], [8.14, 7.88, 6.2], [5.15, 9.13, 6.82], [9.75, 1.6, 8.19], [3.49, 4.58, 9.16], [0.66, 9.43, 4.12], [5.47, 7.3, 4.91], [3.57, 11.38, 8.75], [3.42, 2.0, 1.32], [8.71, 2.82, 4.31]]}}, "density": {"method": "It's an input.", "g_per_cm3": 2.12}, "pressure": {"method": "The static pressure at that density, in r²SCAN+rVV10 by our DFT code.", "known_error": "It was within 1.5 GPa of VASP's in 19 films. It depends on the quench, and isn't a prediction of a deposited film's stress.", "gpa": -2.6}, "thermal_conductivity": {"method": "Calculated by the harmonic theory of Allen and Feldman, in r²SCAN+rVV10 without spin, by our plane-wave PAW DFT code. That relaxed the cell's atoms again at its volume, to 0.003 eV/Å, and found its force constants by perturbation theory, at 500 eV and the k-point (¼, ¼, ¼). They were interpolated to 4×4×4 wavevectors, with the long-ranged forces of the Born charges. A mode's diffusivity sums its couplings to the others by the heat flux, and we gave that sum's delta function a Gaussian's standard deviation of 1.6 meV, which is four spacings of the lower half of the modes. The modes have Bose–Einstein statistics, and the structure is frozen at every temperature. Anharmonicity, the long free paths of sound waves, any electrons' heat and a film's interfaces are left out.", "known_error": "It failed its check, and can read far too low. For 17 films of silicon nitride, silicon and carbon at room temperature, it gave a median 0.7 of the measured value, and 0.4 to 1.0 for eight in ten. It told them apart no better than one constant does. Hydrogenated silicon came out at a third of the measured value, and a bulk diamond-like carbon at under a tenth. Three carbon films read 0.8 to 1.5 at room temperature, and 0.4 to 0.9 at 100 K.", "cautions": ["Some of these results are doubtful; see the notes after them."], "at_300_k_w_per_m_k": 0.707, "along_x_y_and_z_at_300_k_w_per_m_k": [0.642, 0.707, 0.771], "by_temperature_w_per_m_k": {"100 K": 0.331, "150 K": 0.479, "200 K": 0.581, "250 K": 0.654, "300 K": 0.707, "400 K": 0.775, "500 K": 0.815, "600 K": 0.839}, "notes_on_the_results": {"cautions": ["In this cell, halving or doubling the Gaussian changes the value at 100 K by 10%."]}}, "dielectric_response": {"method": "Perturbation theory in r²SCAN+rVV10 by our DFT code, on a shifted 2×2×2 mesh, with the ions' part from the harmonic modes at Γ. One soft mode can dominate that part in a cell.", "known_error": "These weren't checked against measurements, and defect levels in a quenched cell's gap can inflate them. In 16 cells the electronic constant was a median 7% above that of a method in VASP, and the static one 11%.", "electronic_dielectric_constant": 6.11, "static_dielectric_constant": 9.51, "mean_born_charges_e": {"C": -2.35, "H": -0.47, "O": -2.26, "Si": 1.96}}, "run_times": ["r²SCAN+rVV10 relaxation, perturbation theory with a field and Allen–Feldman sums in our DFT code (118 atoms): 855 s on 16 vCPUs (AMD EPYC)."]}